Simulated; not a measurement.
{"formula": "La2IrGe2", "space_group": "C2/m", "property": "relaxed structure and formation energy", "method": {"name": "r²SCAN", "program": "dft", "known_error": "On alloys and other crystals with few anions or none in our tests, it missed measured formation enthalpies by 0.05 eV per atom and volumes by 1.5% on average. Its competing phases and elements may have used any of our builds. Put on one zero, their energies agreed within 0.13 meV per atom in nine of ten, but about one magnetic run in fifty ended in another state."}, "notes": ["A learned potential took the relaxation's first steps, and DFT finished it. No distortion of lower symmetry was looked for, except any that an order of spins or orbitals brings, so the crystal may be unstable against one.", "The values with spin–orbit coupling rest on a further run, with no atom moved. All the others leave it out.", "The hull is built from a list of measured and predicted phases of these elements, in the same method. Most of those were relaxed by a learned potential and then loosely by DFT, which in a few left the potential's cell as it was.", "In our tests the cohesive energies of 22 transition metals missed by 0.4 eV per atom on average, and a compound carries its elements' errors in proportion.", "The states at the Fermi level are averaged over about 0.1 eV.", "A label such as La1 counts that element's sites, in the structure's order.", "The formation energy is relative to double hcp La, fcc Ir and diamond Ge.", "Our list of phases has no other structure of this formula, so none was compared."], "structure": {"cell": {"a": 11.289, "b": 4.32, "c": 11.306, "beta": 118.04}, "sites": [["La", "4i", 0.0977, 0, 0.391], ["La", "4i", 0.2931, 0, 0.8566], ["Ir", "4i", 0.4481, 0, 0.1945], ["Ge", "4i", 0.0465, 0, 0.9179], ["Ge", "4i", 0.3874, 0, 0.3849]], "relaxed_in": "r²SCAN", "before_relaxation": {"source": "a calculated one from the Alexandria database", "space_group": "C2/m", "cell": {"a": 11.279, "b": 4.342, "c": 11.355, "beta": 118.37}, "sites": [["La", "4i", 0.0965, 0, 0.3909], ["La", "4i", 0.293, 0, 0.8555], ["Ir", "4i", 0.4447, 0, 0.193], ["Ge", "4i", 0.0471, 0, 0.9187], ["Ge", "4i", 0.3846, 0, 0.3849]]}}, "values": {"formation_energy_eV_per_atom": -0.95, "energy_above_hull_meV_per_atom": 0, "cohesive_energy_eV_per_atom": 5.5, "band_gap_eV": 0.0, "states_at_fermi_level_per_eV_per_atom": 0.65, "unenhanced_sommerfeld_coefficient_mJ_per_K2_per_mol_of_atoms": 1.52, "density_g_per_cm3": 8.4, "volume_Å3_per_atom": 24.33, "magnetic_order": "none", "formation_energy_with_spin_orbit_eV_per_atom": -0.948, "band_gap_with_spin_orbit_eV": 0.0, "states_at_fermi_level_with_spin_orbit_per_eV_per_atom": 0.62, "dimensions_of_bonding": 3, "is_polar": false, "nearest_neighbours_Å": {"Ir–Ge": 2.52, "La–Ir": 2.99, "La–Ge": 3.08}, "neighbours": {"La1": "2 Ir at 2.99 Å, 6 Ge at 3.08 to 3.30 Å and 4 La (2 at 3.82, 1 at 3.96 and 1 at 4.01 Å)", "La2": "7 Ge at 3.17 to 3.39 Å, 4 Ir (1 at 3.23, 2 at 3.31 and 1 at 3.37 Å) and 1 La at 3.96 Å", "Ir": "3 Ge (2 at 2.52 and 1 at 2.55 Å) and 6 La at 2.99 to 3.37 Å", "Ge1": "2 Ir at 2.52 Å, 1 Ge at 2.52 Å and 6 La at 3.08 to 3.39 Å", "Ge2": "1 Ir at 2.55 Å, 1 Ge at 2.65 Å (Ir–Ge–Ge 108°) and 7 La at 3.19 to 3.32 Å"}, "lowest_mixture_of_other_formulas": [{"formula": "LaIrGe", "space_group": "P2_13", "share_of_atoms": 0.48, "formation_energy_eV_per_atom": -0.943, "structure_is_by_analogy": true}, {"formula": "La4Ge3", "space_group": "I-43d", "share_of_atoms": 0.28, "formation_energy_eV_per_atom": -0.974, "structure_is_by_analogy": true}, {"formula": "La2IrGe3", "space_group": "P6/mmm", "share_of_atoms": 0.24, "formation_energy_eV_per_atom": -0.936, "structure_is_by_analogy": true}], "energy_above_that_mixture_meV_per_atom": 0}, "notes_on_the_results": {"notes": ["The relaxed crystal is itself among the listed phases, one from Alexandria.", "No lower state came from starting with parallel or opposed spins."]}, "run_times": {"relaxation_and_ground_state": ["The learned potential PET-MAD, first guess at the structure, which DFT may not use (10 atoms): 13 s on 4 vCPUs (AMD EPYC).", "r²SCAN single point, 9 runs: from 8 s (10 atoms, 40 k-points, spin-polarised) to 86 s (10 atoms, 128 k-points, spin-polarised, light settings) on 4 vCPUs, summing to 5.7 min.", "r²SCAN single point (10 atoms, 128 k-points, spin-polarised, light settings): 5 s on 16 vCPUs (AMD EPYC).", "r²SCAN single point, 3 runs (20 atoms, spin-polarised, light settings): from 3 s (81 k-points) to 4 s (96 k-points) on one H100 GPU, summing to 10 s.", "r²SCAN relaxation (10 atoms, 200 k-points, 7 steps): 4 s on one H100 GPU.", "r²SCAN single point with band energies (10 atoms, 240 k-points, bands at 277 k-points): 41 s on 16 vCPUs (AMD EPYC).", "r²SCAN single point with density of states (10 atoms, 100 k-points, 800-point k-mesh for the density of states): 13 s on 16 vCPUs (Intel Xeon).", "r²SCAN+SOC single point with density of states (10 atoms, 100 k-points, 800-point k-mesh for the density of states): 78 s on 16 vCPUs (Intel Xeon).", "Together these used 60 vCPU-minutes and 14 s of an H100."]}}